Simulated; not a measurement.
{"material": "amorphous SiO₂/largely crystalline HfO₂ with an oxide layer of 75% Dy and 25% Tl", "family": "dipole layers between amorphous silica and largely crystalline hafnia", "design": {"dopant": "Tl", "codopant": "Dy", "share": 75}, "added_cations_1e14_per_cm2": {"Dy": 5.44, "Tl": 1.81}, "method": "Learned potentials made this structure. NEP89 quenched the two films, and PET-MAD relaxed them, and then, with every mass set to 25 u, melted the middle of the stack at 5000 K, held it at 3200 K for 4.5 ps, cooled it to 1400 K in 9 ps and then to 100 K, and relaxed it. r²SCAN in our DFT code at 500 eV (PAW, Γ point, dipole correction) then relaxed it for up to 12 steps, towards 0.12 eV/Å. Atoms tagged 0 stayed where the potentials put them, and those tagged 2 moved as one body. The undoped stacks' and crystalline oxides' values were calculated beforehand in our DFT code, with the same PAW files. A threshold shift is the vacuum step of a blank, which is the same stack with a layer of HfO₂, less this stack's. The learned potential is poor for open 4f shells, so it melted Y in place of Dy, and only the DFT relaxation tells the two apart. There Dy is trivalent, with its 4f electrons held in the core, so their levels are left out of the gap.", "check_against_measurements": "This method missed its check: for six elements, differences between mean shifts were 0.32 V off, where 0.25 was allowed and predicting no change gives 0.44. That supports a large change's direction, and not its size. The other quantities are unchecked. Measured with Dy alone, in other stacks: about −0.25 V from a 1 nm cap, of which an unknown share reached the interface (Van Elshocht et al., Journal of Vacuum Science and Technology B 27, 209, 2009). No measured shift was compared for Tl.", "limits": "There is no silicon channel, gate metal or fixed charge, and the layer was put at the interface by hand. The potentials have no explicit long-range electrostatics. PET-MAD's energies favour large dipoles more than r²SCAN's do, so it probably exaggerates differences between layers. The slab's free faces can set its gap. The melt's height is fixed by an assumed volume for each oxide, which the added thickness mostly repeats.", "note": "This is one small glass. Its step scatters from glass to glass by 0.6 to 1.2 V, depending on the layer, so only the mean of many is a prediction. A state's shares are as our DFT code divides it among the atoms, and another division would give other shares.", "caution": "Some of these results are doubtful; see the notes after them.", "zero_of_the_shifts": "The blank only adds HfO₂ to HfO₂, which should shift nothing, yet its vacuum step lies 0.26 ± 0.05 V from that of the stack with no layer, for an unknown cause. So the zero of these shifts is unsure by about that much, and those from the blank were mostly more negative than the measured ones.", "threshold_shift_of_all_cells_V": {"mean": -0.504, "standard_error": 0.078, "cells": 124, "mean_from_the_stack_with_no_layer": -0.222}, "r2SCAN": {"vacuum_step_hafnia_less_silica_eV": -0.895, "slab_gap_eV": 4.303, "highest_filled_state_shares": {"O": 0.94, "Si": 0.0, "Hf": 0.03, "Tl": 0.02, "Dy": 0.01}, "lowest_empty_state_shares": {"O": 0.4, "Si": 0.0, "Hf": 0.58, "Tl": 0.02, "Dy": 0.0}, "threshold_shift_V": 0.011, "largest_force_left_eV_per_angstrom": 0.119, "dopants": {"Dy": {"effective_coordination_number": 4.77, "oxygen_bond_angstrom": 2.224, "share_of_its_oxygens_on_Si": 0.37, "share_of_its_oxygens_on_Hf": 0.67}, "Tl": {"effective_coordination_number": 4.13, "oxygen_bond_angstrom": 2.755, "share_of_its_oxygens_on_Si": 0.11, "share_of_its_oxygens_on_Hf": 0.89}}, "Si_O_Si_bridges": 44, "oxygens_on_one_Si": 8, "O_O_bonds": 0}, "structure_from_the_learned_potentials": {"cell_angstrom": [10.5, 10.5, 29.0], "elements": "O Si O O O O Si O O O Si O O Si O O Si Si Si O O Si O O O Si Si O Si O O O Si O O Si Si O O Si O Si O Si O O O O Si Si O O Si O O Si O O Si O O O O O O O Si O O O Si O O O Hf O O O O O Hf O O Hf O O Hf O O O Hf O O O Hf O O O Hf O Hf O O O O O O O O O O O Hf O O Hf Hf Hf O O Hf O O Hf Hf Hf Hf Hf Hf Hf O O O Hf Hf Hf O O O O O O Hf O O O O Tl Dy O Dy Dy O Dy O Tl O Dy O O Dy O", "tags": "010010001011001101110100101100110100100110001000000100100001011101101111112212221112112212212112212111222112122222112122222121222111111121111212111111111111111111", "positions_angstrom": [[7.891, 5.193, 6.281], [9.32, 2.018, 10.52], [6.822, 0.282, 8.011], [1.609, 0.13, 7.961], [1.843, 1.915, 10.199], [0.536, 1.276, 5.84], [8.693, 3.921, 6.945], [8.406, 7.182, 7.982], [3.346, 8.624, 12.049], [0.491, 7.145, 7.875], [8.888, 4.759, 10.028], [7.874, 1.862, 9.809], [2.058, 3.404, 5.331], [9.74, 7.282, 8.921], [9.721, 6.132, 10.076], [7.017, 9.124, 10.052], [4.563, 2.6, 8.22], [2.194, 7.634, 12.77], [3.357, 5.04, 11.52], [7.419, 4.903, 10.681], [5.439, 8.671, 7.714], [6.992, 8.688, 11.642], [3.94, 5.146, 5.192], [1.858, 6.798, 5.602], [3.032, 5.265, 9.949], [4.308, 0.776, 5.891], [6.104, 5.818, 10.844], [2.598, 6.094, 12.477], [6.03, 9.64, 8.865], [7.02, 7.79, 5.808], [6.488, 7.142, 11.65], [2.013, 9.905, 10.388], [7.302, 1.797, 8.277], [9.796, 8.727, 9.523], [4.41, 7.724, 5.447], [0.564, 7.515, 6.278], [9.688, 8.199, 13.223], [9.622, 7.086, 5.65], [4.414, 2.258, 5.142], [3.21, 2.199, 10.996], [9.598, 1.194, 11.87], [1.221, 1.483, 8.764], [6.127, 2.892, 8.317], [3.434, 6.524, 5.928], [4.967, 5.077, 11.747], [3.928, 3.719, 7.265], [5.436, 10.142, 5.534], [4.317, 1.161, 7.483], [8.194, 6.815, 6.402], [3.628, 3.622, 5.676], [8.135, 2.38, 6.993], [0.58, 7.786, 12.307], [0.884, 2.815, 6.26], [3.536, 6.479, 7.538], [10.195, 1.265, 9.32], [1.424, 10.497, 6.34], [8.848, 4.271, 8.506], [2.868, 0.084, 5.603], [5.616, 8.594, 6.097], [9.65, 3.574, 10.83], [0.703, 9.109, 6.021], [8.609, 8.595, 12.054], [2.885, 3.543, 11.98], [4.678, 9.981, 9.808], [10.112, 3.799, 6.172], [4.172, 2.634, 9.778], [3.854, 6.383, 9.078], [1.507, 2.741, 7.777], [5.436, 6.119, 9.39], [9.118, 7.277, 14.368], [3.396, 9.17, 10.424], [3.356, 7.764, 9.677], [3.216, 1.287, 20.123], [10.467, 8.786, 16.586], [10.191, 0.674, 22.328], [8.444, 10.058, 22.041], [8.133, 1.642, 14.461], [6.692, 9.736, 23.853], [8.442, 7.334, 21.849], [8.439, 2.085, 21.842], [10.055, 1.287, 14.116], [2.92, 4.154, 15.913], [7.056, 9.919, 16.452], [4.94, 8.589, 23.43], [10.442, 0.664, 15.983], [10.231, 9.661, 13.698], [1.44, 8.59, 23.434], [1.44, 4.812, 22.044], [4.994, 1.441, 14.791], [4.94, 10.059, 22.039], [8.44, 3.336, 23.428], [6.716, 6.05, 20.172], [8.441, 4.81, 22.042], [8.437, 1.082, 18.105], [1.586, 7.373, 19.588], [3.192, 2.043, 23.797], [3.195, 7.295, 23.806], [3.188, 6.067, 20.246], [6.691, 5.923, 22.333], [6.864, 3.307, 19.649], [6.92, 10.162, 18.505], [8.085, 6.448, 17.773], [4.938, 4.811, 22.042], [6.687, 7.295, 23.801], [6.69, 2.044, 23.796], [5.214, 0.768, 18.151], [3.05, 9.877, 16.253], [4.937, 7.336, 21.846], [1.068, 9.19, 18.958], [4.938, 2.085, 21.842], [10.187, 2.042, 23.8], [1.44, 10.06, 22.041], [3.19, 0.674, 22.327], [1.437, 7.338, 21.851], [9.994, 3.441, 19.512], [10.252, 10.404, 17.985], [8.442, 8.588, 23.432], [3.18, 4.92, 17.679], [3.189, 9.736, 23.854], [1.437, 2.087, 21.844], [4.939, 3.336, 23.428], [10.192, 9.735, 23.857], [10.188, 7.293, 23.81], [1.259, 2.338, 19.737], [10.19, 5.926, 22.336], [1.382, 9.618, 15.339], [1.439, 3.338, 23.43], [6.692, 0.673, 22.326], [3.189, 5.926, 22.334], [8.524, 2.214, 19.792], [10.17, 6.579, 20.061], [1.984, 3.858, 18.822], [6.755, 0.81, 20.232], [6.682, 1.461, 15.777], [8.307, 7.274, 19.626], [5.102, 2.153, 19.674], [6.69, 4.484, 23.855], [10.149, 0.867, 20.181], [3.48, 8.514, 19.472], [1.332, 1.187, 18.131], [6.912, 3.269, 16.474], [10.19, 4.483, 23.858], [4.869, 7.146, 19.704], [3.188, 4.484, 23.857], [6.126, 9.541, 12.669], [0.416, 3.031, 14.138], [3.753, 1.166, 12.055], [10.434, 4.689, 17.355], [3.075, 10.292, 18.347], [1.8, 6.421, 17.882], [4.271, 10.282, 13.608], [2.571, 2.78, 14.325], [8.728, 8.997, 18.574], [6.541, 4.72, 18.037], [2.272, 8.108, 14.283], [8.496, 4.328, 14.309], [4.6, 3.602, 18.463], [0.054, 9.828, 11.035], [4.859, 6.186, 17.919], [1.888, 0.681, 14.091], [8.49, 8.099, 16.339], [6.411, 8.49, 19.426]]}, "structure_after_r2SCAN": {"cell_angstrom": [10.5, 10.5, 29.0], "elements": "O Si O O O O Si O O O Si O O Si O O Si Si Si O O Si O O O Si Si O Si O O O Si O O Si Si O O Si O Si O Si O O O O Si Si O O Si O O Si O O Si O O O O O O O Si O O O Si O O O Hf O O O O O Hf O O Hf O O Hf O O O Hf O O O Hf O O O Hf O Hf O O O O O O O O O O O Hf O O Hf Hf Hf O O Hf O O Hf Hf Hf Hf Hf Hf Hf O O O Hf Hf Hf O O O O O O Hf O O O O Tl Dy O Dy Dy O Dy O Tl O Dy O O Dy O", "tags": "010010001011001101110100101100110100100110001000000100100001011101101111112212221112112212212112212111222112122222112122222121222111111121111212111111111111111111", "positions_angstrom": [[7.891, 5.193, 6.281], [9.321, 2.034, 10.513], [6.822, 0.282, 8.011], [1.609, 0.13, 7.961], [1.835, 1.954, 10.196], [0.536, 1.276, 5.84], [8.693, 3.921, 6.945], [8.406, 7.182, 7.982], [3.42, 8.607, 12.014], [0.491, 7.145, 7.875], [8.877, 4.774, 10.02], [7.875, 1.861, 9.809], [2.058, 3.404, 5.331], [9.74, 7.282, 8.921], [9.717, 6.142, 10.079], [7.028, 9.101, 10.034], [4.563, 2.6, 8.22], [2.253, 7.625, 12.701], [3.388, 5.04, 11.483], [7.391, 4.928, 10.618], [5.439, 8.671, 7.714], [7.061, 8.701, 11.632], [3.94, 5.146, 5.192], [1.858, 6.798, 5.602], [3.059, 5.287, 9.92], [4.308, 0.776, 5.891], [6.116, 5.881, 10.851], [2.616, 6.079, 12.433], [6.03, 9.64, 8.865], [7.02, 7.79, 5.808], [6.574, 7.15, 11.705], [2.063, 9.998, 10.428], [7.302, 1.797, 8.277], [9.802, 8.746, 9.482], [4.41, 7.724, 5.447], [0.564, 7.515, 6.278], [9.8, 8.203, 13.141], [9.622, 7.086, 5.65], [4.414, 2.258, 5.142], [3.223, 2.193, 10.982], [9.641, 1.205, 11.848], [1.221, 1.483, 8.764], [6.127, 2.892, 8.317], [3.434, 6.524, 5.928], [4.989, 5.105, 11.731], [3.928, 3.719, 7.265], [5.436, 10.142, 5.534], [4.317, 1.161, 7.483], [8.194, 6.815, 6.402], [3.628, 3.622, 5.676], [8.135, 2.38, 6.993], [0.665, 7.826, 12.185], [0.884, 2.815, 6.26], [3.536, 6.479, 7.538], [10.193, 1.282, 9.306], [1.424, 10.497, 6.34], [8.848, 4.271, 8.506], [2.868, 0.084, 5.603], [5.616, 8.594, 6.097], [9.625, 3.591, 10.836], [0.703, 9.109, 6.021], [8.686, 8.626, 12.015], [2.922, 3.549, 11.946], [4.695, 9.978, 9.802], [10.112, 3.799, 6.172], [4.171, 2.644, 9.765], [3.834, 6.456, 9.081], [1.507, 2.741, 7.777], [5.416, 6.289, 9.44], [9.287, 7.237, 14.272], [3.405, 9.194, 10.42], [3.23, 7.826, 9.612], [3.644, 1.431, 19.857], [10.78, 8.837, 16.505], [10.609, 0.854, 22.093], [8.862, 10.238, 21.806], [8.302, 1.676, 14.432], [7.11, 9.916, 23.617], [8.86, 7.514, 21.614], [8.857, 2.265, 21.606], [10.204, 1.329, 14.04], [3.191, 4.233, 15.76], [7.334, 10.012, 16.309], [5.359, 8.768, 23.195], [10.682, 0.698, 15.874], [10.327, 9.654, 13.662], [1.858, 8.77, 23.198], [1.858, 4.992, 21.808], [5.135, 1.567, 14.691], [5.358, 10.239, 21.803], [8.858, 3.516, 23.192], [7.12, 6.206, 19.944], [8.859, 4.989, 21.806], [8.807, 1.235, 17.912], [2.007, 7.546, 19.357], [3.61, 2.223, 23.562], [3.613, 7.474, 23.571], [3.6, 6.256, 20.01], [7.109, 6.103, 22.097], [7.281, 3.481, 19.4], [7.321, 10.314, 18.328], [8.474, 6.619, 17.579], [5.356, 4.991, 21.807], [7.106, 7.475, 23.565], [7.108, 2.224, 23.56], [5.667, 1.037, 17.826], [3.386, 9.967, 15.921], [5.355, 7.516, 21.611], [1.531, 9.382, 18.745], [5.356, 2.265, 21.606], [10.605, 2.222, 23.565], [1.858, 10.24, 21.805], [3.608, 0.854, 22.091], [1.855, 7.518, 21.616], [10.415, 3.581, 19.241], [10.63, 10.555, 17.86], [8.86, 8.768, 23.197], [3.567, 5.089, 17.469], [3.607, 9.916, 23.618], [1.855, 2.267, 21.608], [5.357, 3.516, 23.192], [10.61, 9.914, 23.621], [10.606, 7.472, 23.574], [1.683, 2.496, 19.484], [10.608, 6.106, 22.1], [1.597, 9.644, 15.2], [1.857, 3.518, 23.194], [7.11, 0.852, 22.09], [3.607, 6.106, 22.099], [8.933, 2.4, 19.561], [10.593, 6.75, 19.836], [2.402, 4.042, 18.639], [7.124, 0.992, 20.007], [6.794, 1.595, 15.722], [8.715, 7.431, 19.429], [5.507, 2.349, 19.445], [7.108, 4.664, 23.62], [10.558, 1.023, 19.94], [3.916, 8.694, 19.174], [1.751, 1.35, 17.866], [7.132, 3.447, 16.241], [10.608, 4.663, 23.622], [5.281, 7.319, 19.464], [3.607, 4.664, 23.622], [6.219, 9.576, 12.651], [0.586, 3.06, 14.077], [3.839, 1.193, 12.023], [10.831, 4.919, 17.049], [3.493, 10.463, 18.046], [2.201, 6.597, 17.654], [4.403, 10.35, 13.618], [2.73, 2.816, 14.238], [9.108, 9.182, 18.448], [6.935, 4.914, 17.816], [2.282, 8.017, 14.231], [8.593, 4.333, 14.096], [4.996, 3.82, 18.29], [0.079, 9.853, 10.989], [5.262, 6.366, 17.674], [1.996, 0.695, 13.92], [8.784, 8.256, 16.168], [6.822, 8.656, 19.268]]}, "notes_on_the_results": {"known_limit": "Where our DFT code holds a lanthanide's 4f shell in the core, it uses pslibrary's PAW files with an added f projector. That projector was set by agreement with VASP, so a repeat in VASP isn't wholly independent. "}, "run_times": ["melt and quench of 2 cells with the learned potential PET-MAD, 64 runs (162 atoms): 2,609 to 7,715 s each on 4 vCPUs (AMD EPYC, Intel Xeon).", "r²SCAN relaxation in our DFT code, 124 runs (162 atoms): 99 to 851 s each on 16 vCPUs (AMD EPYC, Intel Xeon).", "HSE06 single point in our DFT code, 4 runs (162 atoms): 441 to 795 s each on 16 vCPUs (AMD EPYC, Intel Xeon)."]}